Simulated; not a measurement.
{"formula": "KZnF3", "space_group": "Pm-3m", "property": "the elastic constants, and the bulk, shear and Young's moduli", "method": {"name": "small strains, starting from the crystal as relaxed in r²SCAN+D4", "program": "our DFT code", "run_in": "r²SCAN+D4", "as_run": ["Our DFT code strained the relaxed crystal, in r²SCAN+D4."], "in_general": "The cell is strained slightly along each independent direction, its atoms are relaxed, and the elastic constants are read from the stresses, in the ground state's own method and magnetic order. The moduli are Hill's means for a dense polycrystal at 0 K. They say how a perfect crystal gives at first, and nothing of when it yields or breaks. Our DFT code, VASP or ABINIT gives the forces and stresses, and our own scripts fit the constants to them. Outside our DFT code they also relax the atoms, and they correct VASP's stress for its cutoff."}, "notes": ["Our DFT code strained the relaxed crystal, in r²SCAN+D4."], "structure": {"cell": {"a": 4.038}, "sites": [["K", "1a", 0, 0, 0], ["Zn", "1b", 0.5, 0.5, 0.5], ["F", "3c", 0, 0.5, 0.5]], "relaxed_in": "r²SCAN+D4", "starting_structure": "a measured one from the Crystallography Open Database"}, "values": {"bulk_modulus_in_GPa": 86, "shear_modulus_in_GPa": 41, "Young's_modulus_in_GPa": 105}, "notes_on_the_results": {"notes": ["Elastic constants in GPa (atoms relaxed under strains of about 1%): C₁₁ = 148, C₁₂ = 55.2, C₄₄ = 37.1.", "A polycrystal, by Hill's mean: bulk modulus 86.0 GPa, shear modulus 40.5 GPa, Young's modulus 105 GPa, Poisson's ratio 0.30.", "A scan of these strained cells with the program dftd4 found no sharp step in D4."]}, "run_times": {"this_calculation": ["Our DFT code, r²SCAN+D4 relaxation in a fixed cell for the elastic constants, 3 runs (5 atoms, 7×7×7 k-mesh, 1 step): 5 to 7 s each on 4 vCPUs (AMD EPYC), summing to 19 s.", "dftd4, D4 dispersion coefficients under strain (5 atoms): 1 s on 4 vCPUs (Intel Xeon).", "Together these used 80 vCPU-seconds."]}}